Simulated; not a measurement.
{"formula": "Ta4Nb4W", "space_group": "I4/mmm", "property": "electric field gradients and quadrupole couplings", "method": {"name": "r²SCAN", "program": "dft", "known_error": "In our tests on 74 crystals, 83 quadrupole couplings of various elements lay typically 10% from the measured ones, and within 25% four times in five, though small ones can be far off."}, "notes": ["The gradients are for atoms at rest. Vzz is the tensor's principal value of largest size. A coupling is the size of eQVzz/h, for the isotope's tabulated quadrupole moment Q (Stone, IAEA, INDC(NDS)-0833, 2021).", "Spin–orbit coupling is left out, which can move the gradients at and beside Ta and W. In our tests it moved some heavy elements' by next to nothing, and Bi's in Bi₂Se₃ by over half.", "We haven't compared a gradient at W with measurement, so the known error doesn't cover it."], "caution": "Some of these results are doubtful; see the notes after them.", "values": {"sites": {"Ta": {"Vzz_1e21_V_per_m2": 7.63, "asymmetry": 0.71, "isotope": "181Ta", "quadrupole_coupling_size_MHz": 585, "highest_NQR_line_MHz": 119}, "Nb": {"Vzz_1e21_V_per_m2": -0.96, "asymmetry": 0.39, "Vzz_axis": "at right angles to c", "isotope": "93Nb", "quadrupole_coupling_size_MHz": 7.41, "highest_NQR_line_MHz": 1.22}, "W": {"Vzz_1e21_V_per_m2": -1.68, "asymmetry": 0.0}}}, "structure": {"cell": {"a": 9.878, "c": 3.273}, "sites": [["Ta", "8h", 0.3377, 0.3377, 0], ["Nb", "8i", 0.3344, 0, 0], ["W", "2a", 0, 0, 0]], "relaxed_in": "r²SCAN", "starting_structure": "a calculated one from the Alexandria database"}, "ground_state": {"method": "r²SCAN", "program": "dft", "energy_above_hull_meV_per_atom": 3, "magnetic_order": "none"}, "notes_on_the_results": {"notes": ["By Löwdin's projections, Nb's d orbitals hold 4.42 electrons, and dxy + dx²−y² − (dxz + dyz)/2 − dz² is −0.02, with z along the axis of Vzz. These counts move charge from anions to cations, so they compare only between sites with like neighbours, and to about 0.03 electron. A positive imbalance makes Vzz more positive, but uneven p orbitals, which aren't counted, often outweigh it.", "At Ta and W, a coarser mesh of k-points may change the gradient by up to a quarter, or by 0.04 × 10²¹ V/m² where it is small."]}, "run_times": {"this_property": ["r²SCAN single point with electric field gradients (9 atoms, 2,592 k-points): 14 s on 16 vCPUs (AMD EPYC).", "r²SCAN single point with electric field gradients (9 atoms, 1,280 k-points): 27 s on 4 vCPUs (AMD EPYC).", "r²SCAN single point (9 atoms, 648 k-points): 21 s on 4 vCPUs (AMD EPYC).", "Together these used 6.9 vCPU-minutes."]}}